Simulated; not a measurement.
{"material": "GaN with Sr on 8.33% of the cation sites and Zr on 8.33% of the cation sites, stress-free", "series": ["GaN with 4 X on cation sites and 4 Zr on cation sites, in a cell of 48 formula units, stress-free: the element X changes", "GaN with 4 Sr on cation sites and 4 X on cation sites, in a cell of 48 formula units, stress-free: the element X changes", "GaN with n Sr on cation sites and n Zr on cation sites, in a cell of 48 formula units, stress-free: the number n changes"], "method": "Plane-wave PAW DFT in our DFT code, with static nuclei, in a neutral periodic cell of 48 formula units, Ga40Sr4Zr4N48. Structures were searched with the learned potential PET-MAD, which also proposed the steps, and relaxed on r²SCAN+rVV10's forces at the k-point (¼, ¼, ¼). Values in r²SCAN, PBEsol and LDA are each relaxed again in that functional, on its own lattice, and HSE06's are single points on the r²SCAN+rVV10 structures. Energies, gaps and charges are taken on four k-points that include Γ, after a search for lower electronic states, which also tries spin in the main method, and in the others if the gap is narrow. A gap is between the last filled and the first empty level there, a defect's included. The smooth cutoff is centred at 570 eV, or 510 eV in HSE06. The cell's size and c/a are free, and it keeps its hexagonal or cubic shape. The cations are in one fixed quasi-random arrangement. Coordinations are Hoppe's effective ones, with their weighted bond lengths. The layered structure is the wurtzite's own cell, relaxed with each column's mean buckling held at zero, so it needn't be a minimum. Rock salt and zinc blende have a quasi-random arrangement of their own. Two cells' levels are lined up by the mean electrostatic potential at their N atoms. There is no vibrational, surface or interface energy.", "known_errors": ["The checks against measurements give mean differences, for r²SCAN+rVV10 unless another method is named. Our marks were set beforehand. A value's is in brackets, and changes between compositions or stresses have to be within 50% of their size, with 80% going the right way.", "The lattice constant a, against AlScN and GaScN films: 0.8% off on 13 values (mark 1%); the changes are 31% off; 9 of 9 go the right way. This met our marks.", "The ratio c/a, against AlScN, AlBN, GaScN and ZnMgO films: 0.9% off on 20 values (mark 1.5%); the changes are 33% off; 12 of 12 go the right way. This met our marks.", "The HSE06 gap, against AlScN, AlBN, AlYN and ZnMgO films: 12% off on 13 values (mark 10%); the changes are 39% off; 7 of 8 go the right way. This missed our marks.", "The dopant's share past which rock salt is lower than wurtzite, against where it first appears in films: 33% off on 4 values (mark 25%). This missed our marks. It's 49% against 35 to 40% in AlScN, 37% against 58% in ZnMgO, and 19% against 30% in AlCrN.", "Other dopants weren't checked, nor the effects of vacancies or strain.", "VASP's r²SCAN+rVV10 differs by 1% on 7 energies (of 339 meV per formula unit on average).", "In undoped crystals, on 33 energies (of 350 meV per formula unit on average), the differences from the RPA are 3% for r²SCAN+rVV10, 5% for r²SCAN, 9% for PBEsol, 6% for LDA and 4% for HSE06.", "A doped cell's stress-free phases are searched twice, the second time harder. So a lower form may remain.", "Another quasi-random arrangement of the dopants changed 36 energies between phases by 5% on average, and 27 meV per formula unit at most."], "energy_over_the_wurtzite_phase_meV_per_formula_unit": {"layered hexagonal (held flat)": {"r²SCAN+rVV10": 383.0, "r²SCAN": 389.1, "PBEsol": 353.7, "LDA": 366.3, "HSE06": 385.8, "methods_agree_on_the_sign": "yes"}, "zinc blende": {"r²SCAN+rVV10": 29.1, "r²SCAN": 29.7, "PBEsol": 26.6, "LDA": 25.7, "HSE06": 34.6, "methods_agree_on_the_sign": "yes"}}, "lowest_of_these": {"r²SCAN+rVV10": "wurtzite", "r²SCAN": "wurtzite", "PBEsol": "wurtzite", "LDA": "wurtzite", "HSE06": "wurtzite"}, "changes": {"from": "GaN, stress-free", "the layered hexagonal (held flat) phase's energy over the wurtzite phase's, in meV per formula unit": {"r²SCAN+rVV10": -107.2, "r²SCAN": -106.3, "PBEsol": -114.4, "LDA": -120.7, "HSE06": -103.9, "methods_agree_on_the_sign": "yes"}, "the zinc blende phase's energy over the wurtzite phase's, in meV per formula unit": {"r²SCAN+rVV10": 15.4, "r²SCAN": 15.7, "PBEsol": 15.0, "LDA": 14.9, "HSE06": 15.7, "methods_agree_on_the_sign": "yes"}, "the wurtzite phase's gap, in eV": {"r²SCAN+rVV10": -0.6, "r²SCAN": -0.6, "PBEsol": -0.54, "LDA": -0.6, "HSE06": -0.61, "methods_agree_on_the_sign": "yes"}, "the wurtzite phase's last filled and first empty levels, in eV": {"HSE06": [0.15, -0.46]}}, "phases": {"wurtzite": {"search": "PET-MAD relaxed 51 starts, of which 51 kept this phase, and r²SCAN+rVV10 refined 2.", "r²SCAN+rVV10": {"a_A": 3.281, "c_A": 5.259, "c_over_a": 1.603, "mean_u": 0.3811, "least_and_most_buckling_of_a_column_A": [0.28, 0.75], "volume_per_cation_site_A3": 24.51, "by_element": {"Ga": {"coordination": 3.9, "bond_A": 1.957, "bader_charge_e": 1.64}, "Sr": {"coordination": 4.0, "bond_A": 2.396, "bader_charge_e": 1.45}, "Zr": {"coordination": 4.1, "bond_A": 2.082, "bader_charge_e": 2.31}, "N": {"coordination": 3.7, "bond_A": 1.97, "bader_charge_e": -1.68}}}, "r²SCAN": {"a_A": 3.288, "c_A": 5.272}, "PBEsol": {"a_A": 3.284, "c_A": 5.263}, "LDA": {"a_A": 3.253, "c_A": 5.215}, "gap_eV": {"r²SCAN+rVV10": 1.77, "r²SCAN": 1.76, "PBEsol": 1.35, "LDA": 1.53, "HSE06": 2.65}}, "layered hexagonal (held flat)": {"r²SCAN+rVV10": {"a_A": 3.418, "c_A": 4.755, "c_over_a": 1.391, "mean_u": 0.5, "least_and_most_buckling_of_a_column_A": [0.0, 0.0], "volume_per_cation_site_A3": 24.05, "by_element": {"Ga": {"coordination": 3.6, "bond_A": 1.962, "bader_charge_e": 1.66}, "Sr": {"coordination": 4.7, "bond_A": 2.372, "bader_charge_e": 1.42}, "Zr": {"coordination": 4.6, "bond_A": 2.119, "bader_charge_e": 2.34}, "N": {"coordination": 3.4, "bond_A": 1.98, "bader_charge_e": -1.7}}}, "r²SCAN": {"a_A": 3.419, "c_A": 4.799}, "PBEsol": {"a_A": 3.425, "c_A": 4.74}, "LDA": {"a_A": 3.396, "c_A": 4.69}, "gap_eV": {"r²SCAN+rVV10": 1.47, "r²SCAN": 1.46, "PBEsol": 1.08, "LDA": 1.28, "HSE06": 2.22}, "last_filled_and_first_empty_levels'_shifts_from_the_wurtzite_phase_eV": {"HSE06": [0.31, -0.12]}}, "rock salt": {"search": "PET-MAD relaxed 27 starts, of which 0 kept this phase, and r²SCAN+rVV10 refined 2.", "not_found": "In r²SCAN+rVV10 it distorted past our own limit of 0.40 Å rms. It ended 0.57 Å rms from that lattice's sites. That end lies at +569.1 meV per formula unit from the wurtzite phase."}, "zinc blende": {"search": "PET-MAD relaxed 51 starts, of which 51 kept this phase, and r²SCAN+rVV10 refined 2.", "r²SCAN+rVV10": {"a_A": 4.609, "volume_per_cation_site_A3": 24.48, "by_element": {"Ga": {"coordination": 4.0, "bond_A": 1.958, "bader_charge_e": 1.63}, "Zr": {"coordination": 4.0, "bond_A": 2.074, "bader_charge_e": 2.28}, "Sr": {"coordination": 3.9, "bond_A": 2.402, "bader_charge_e": 1.44}, "N": {"coordination": 3.7, "bond_A": 1.969, "bader_charge_e": -1.67}}}, "r²SCAN": {"a_A": 4.62}, "PBEsol": {"a_A": 4.614}, "LDA": {"a_A": 4.571}, "gap_eV": {"r²SCAN+rVV10": 1.66, "r²SCAN": 1.66, "PBEsol": 1.23, "LDA": 1.42, "HSE06": 2.54}, "last_filled_and_first_empty_levels'_shifts_from_the_wurtzite_phase_eV": {"HSE06": [0.02, -0.09]}}}, "r²SCAN+rVV10_structure_of_the_wurtzite_phase": {"cell_A": [[9.842, 0.0, 0.0], [0.0, 11.364, 0.0], [0.0, 0.0, 10.518]], "fractional_positions": {"Ga": "0.9997 0.9992 0.9994; 0.1628 0.2465 0.9950; 0.0000 0.1627 0.2486; 0.1583 0.4055 0.2510; 0.9972 0.9984 0.5019; 0.1584 0.2539 0.5005; 0.9957 0.1654 0.7480; 0.1620 0.4077 0.7469; 0.0072 0.5026 0.9945; 0.1563 0.7559 0.0065; 0.9996 0.6711 0.2567; 0.1581 0.9249 0.2517; 0.9943 0.5022 0.5084; 0.1562 0.7561 0.5012; 0.9982 0.6682 0.7481; 0.1573 0.9175 0.7553; 0.3285 0.9957 0.9981; 0.4993 0.2562 0.0046; 0.3304 0.1753 0.2429; 0.5061 0.4039 0.2519; 0.5053 0.2480 0.4931; 0.3302 0.1549 0.7540; 0.3266 0.4915 0.0205; 0.4997 0.7487 0.0033; 0.5057 0.9281 0.2575; 0.5084 0.7531 0.5038; 0.4964 0.9131 0.7501; 0.8313 0.2554 0.9893; 0.6695 0.1602 0.2561; 0.6730 0.9957 0.5055; 0.8356 0.2468 0.5023; 0.6661 0.1642 0.7385; 0.8391 0.4195 0.7521; 0.6653 0.5019 0.9988; 0.8433 0.7497 0.9950; 0.8371 0.9233 0.2579; 0.6791 0.5022 0.5076; 0.8382 0.7528 0.5068; 0.6769 0.6727 0.7486; 0.8425 0.9138 0.7482", "Sr": "0.3345 0.0182 0.4962; 0.5073 0.3969 0.7519; 0.3296 0.6634 0.7663; 0.6650 0.0084 0.9838", "Zr": "0.3263 0.6727 0.2301; 0.3289 0.4887 0.4753; 0.8405 0.4127 0.2461; 0.6726 0.6746 0.2503", "N": "0.9964 0.0038 0.1866; 0.1586 0.2480 0.1810; 0.9988 0.1643 0.4367; 0.1370 0.4128 0.4329; 0.9984 0.0051 0.6877; 0.1626 0.2425 0.6896; 0.9950 0.1664 0.9362; 0.1685 0.4137 0.9396; 0.0107 0.5078 0.1838; 0.1494 0.7617 0.1929; 0.9950 0.6625 0.4408; 0.1402 0.9085 0.4293; 0.0028 0.4993 0.6942; 0.1402 0.7635 0.6816; 0.0057 0.6635 0.9374; 0.1621 0.9168 0.9465; 0.3322 0.0042 0.1956; 0.5073 0.2431 0.1900; 0.3291 0.2219 0.4172; 0.5263 0.4147 0.4403; 0.3250 0.9911 0.7186; 0.4927 0.2037 0.6657; 0.3341 0.1680 0.9440; 0.4937 0.4248 0.9781; 0.3311 0.4849 0.2184; 0.5042 0.7647 0.1915; 0.3328 0.6757 0.4373; 0.5265 0.9057 0.4357; 0.3075 0.4784 0.6585; 0.5258 0.7577 0.6825; 0.3257 0.6606 0.0060; 0.4697 0.8957 0.9324; 0.6726 0.0001 0.2093; 0.8328 0.2413 0.1824; 0.6729 0.1641 0.4415; 0.8363 0.4140 0.4419; 0.6735 0.9960 0.6985; 0.8339 0.2538 0.6872; 0.6609 0.2118 0.9155; 0.8378 0.4241 0.9452; 0.6649 0.4992 0.1909; 0.8448 0.7575 0.1865; 0.6755 0.6646 0.4435; 0.8360 0.9149 0.4447; 0.6955 0.5146 0.6870; 0.8387 0.7514 0.6904; 0.6686 0.6680 0.9456; 0.8624 0.9019 0.9287"}}, "run_times": ["one phase's search with PET-MAD, and its r²SCAN+rVV10 relaxations in our DFT code, 6 runs (96 atoms): 109 to 819 s each on 8 vCPUs (AMD EPYC, Intel Xeon).", "one route's r²SCAN+rVV10 relaxations and elastic bands in our DFT code, with starts and steps from PET-MAD (96 atoms): 1,188 s on 8 vCPUs (Intel Xeon).", "r²SCAN+rVV10 single points in our DFT code, with a search for lower electronic states and Bader charges (96 atoms): 887 s on 8 vCPUs (AMD EPYC).", "the phases, bands and saddle relaxed again in r²SCAN, in our DFT code, with steps from PET-MAD (96 atoms): 624 s on 8 vCPUs (AMD EPYC).", "r²SCAN single points in our DFT code, with a search for lower electronic states (96 atoms): 427 s on 8 vCPUs (Intel Xeon).", "the phases, bands and saddle relaxed again in PBEsol, in our DFT code, with steps from PET-MAD (96 atoms): 508 s on 8 vCPUs (AMD EPYC).", "PBEsol single points in our DFT code, with a search for lower electronic states (96 atoms): 197 s on 8 vCPUs (Intel Xeon).", "the phases, bands and saddle relaxed again in LDA, in our DFT code, with steps from PET-MAD (96 atoms): 845 s on 8 vCPUs (Intel Xeon).", "LDA single points in our DFT code, with a search for lower electronic states (96 atoms): 137 s on 8 vCPUs (Intel Xeon).", "HSE06 single points in our DFT code, with a search for lower electronic states (96 atoms): 40 s on one H100."]}